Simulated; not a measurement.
{"formula": "CsK3Cu2As2", "space_group": "Pm", "property": "electric field gradients and quadrupole couplings", "method": {"name": "r²SCAN+rVV10", "program": "dft", "known_error": "In our tests on 74 crystals, 83 quadrupole couplings of various elements lay typically 10% from the measured ones, and within 25% four times in five, though small ones can be far off."}, "notes": ["The gradients are for atoms at rest. Vzz is the tensor's principal value of largest size. A coupling is the size of eQVzz/h, for the isotope's tabulated quadrupole moment Q (Stone, IAEA, INDC(NDS)-0833, 2021). A site's number counts its element's sites in the structure's order."], "caution": "Some of these results are doubtful; see the notes after them.", "values": {"sites": {"Cs": {"Vzz_1e21_V_per_m2": -8.24, "asymmetry": 0.23, "isotope": "133Cs", "quadrupole_coupling_size_MHz": 0.683, "highest_NQR_line_MHz": 0.146}, "K1": {"Vzz_1e21_V_per_m2": 0.62, "asymmetry": 0.57, "isotope": "39K", "quadrupole_coupling_size_MHz": 0.903, "highest_NQR_line_MHz": 0.475}, "K2": {"Vzz_1e21_V_per_m2": -1.94, "asymmetry": 0.13, "isotope": "39K", "quadrupole_coupling_size_MHz": 2.83, "highest_NQR_line_MHz": 1.42}, "K3": {"Vzz_1e21_V_per_m2": -0.32, "asymmetry": 0.99, "isotope": "39K", "quadrupole_coupling_size_MHz": 0.472, "highest_NQR_line_MHz": 0.272}, "Cu": {"Vzz_1e21_V_per_m2": -9.2, "asymmetry": 0.01, "Vzz_axis": "towards a neighbouring As", "isotope": "63Cu", "quadrupole_coupling_size_MHz": 48.9, "highest_NQR_line_MHz": 24.5}, "As1": {"Vzz_1e21_V_per_m2": -4.71, "asymmetry": 0.0, "isotope": "75As", "quadrupole_coupling_size_MHz": 35.4, "highest_NQR_line_MHz": 17.7}, "As2": {"Vzz_1e21_V_per_m2": -2.91, "asymmetry": 0.42, "isotope": "75As", "quadrupole_coupling_size_MHz": 21.9, "highest_NQR_line_MHz": 11.3}}}, "structure": {"cell": {"a": 6.006, "b": 5.873, "c": 6.871, "beta": 107.89}, "sites": [["Cs", "1a", 0, 0, 0], ["K", "1a", 0.3549, 0, 0.6817], ["K", "1b", 0.1078, 0.5, 0.3442], ["K", "1b", 0.7635, 0.5, 0.6689], ["Cu", "2c", 0.5636, 0.2581, 0.1833], ["As", "1a", 0.7622, 0, 0.4319], ["As", "1b", 0.3547, 0.5, 0.9257]], "relaxed_in": "r²SCAN+rVV10", "starting_structure": "a calculated one from the Open Quantum Materials Database"}, "ground_state": {"method": "r²SCAN+rVV10", "program": "dft", "energy_above_hull_meV_per_atom": 16, "magnetic_order": "none"}, "notes_on_the_results": {"notes": ["Among the atoms of Cu, Vzz lies along 2 different directions.", "By Löwdin's projections, Cu's d orbitals hold 9.79 electrons, and dxy + dx²−y² − (dxz + dyz)/2 − dz² is +0.13, with z along the axis of Vzz. These counts move charge from anions to cations, so they compare only between sites with like neighbours, and to about 0.03 electron. A positive imbalance makes Vzz more positive, but uneven p orbitals, which aren't counted, often outweigh it.", "Where the asymmetry is near 1, Vzz's sign and axis say little.", "The remaining notes are on the crystal's structure and ground state.", "The crystal's relaxation moved far from the starting structure.", "At its size, the gap in r²SCAN+rVV10 is typically 20 to 40% too narrow, by our tests, and can be under half the real one."]}, "run_times": {"this_property": ["r²SCAN+rVV10 single point with electric field gradients (8 atoms, 160 k-points): 44 s on 4 vCPUs (Intel Xeon).", "r²SCAN+rVV10 single point (8 atoms, 160 k-points): 59 s on 4 vCPUs (Intel Xeon).", "Together these used 6.9 vCPU-minutes."]}}